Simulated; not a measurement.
{"formula": "Y6MoO12", "space_group": "R-3", "property": "point defect", "of": {"defect": "Mn on Mo's site"}, "method": {"name": "DD-RSH-CAM supercell at one k-point, with the atoms relaxed from where r²SCAN left them after a search in PBEsol, and corrected for its size", "program": "VASP 6.6.1, with our DFT code for the band gap and the permittivities, and pydefect 0.10.1 for the correction", "known_error": "Only four levels of V to Ni in semiconductors were checked, which were 0.5 eV from measured ones on average and up to 1.2; those tests had no relaxation in the hybrid."}, "notes": ["Charges from +1 to −3 were calculated, in a supercell of 76 atoms whose images lie 9.8 Å apart. There, at one mean-value k-point, away from Γ, VASP relaxed 29 defect structures with PBEsol, and then, with r²SCAN, the best at each charge that the defect held. A relaxation stops, often at its first step in the second functional, once it is predicted to gain under 4 meV more in the first or 8 meV in the second, and that gain is counted. One that runs out of steps may have up to 50 meV left. The size correction (after Kumagai and Oba) uses a static permittivity of 18 to 32 by axis.", "Only the nearest neighbours are listed, so longer bonds may be left out.", "The remaining notes are on the crystal's structure and ground state.", "The gap in r²SCAN is typically 20 to 30% too narrow, by our tests."], "caution": "Some of these results are doubtful; see the notes after them.", "structure": {"cell": {"a": 9.75, "c": 9.326}, "sites": [["Y", "18f", 0.0424, 0.2551, 0.6439], ["Mo", "3a", 0, 0, 0], ["O", "18f", 0.032, 0.2235, 0.4003], ["O", "18f", 0.038, 0.1828, 0.8879]], "relaxed_in": "r²SCAN", "starting_structure": "a calculated one from the Materials Cloud three-dimensional crystals database, as copied in the data set Massive Atomic Diversity"}, "values": {"host_band_gap_eV": 5.13, "stable_charges": null, "transition_levels": [{"charges": "+1/0", "above_valence_band_eV": null, "below_conduction_band_eV": null}, {"charges": "0/-1", "above_valence_band_eV": null, "below_conduction_band_eV": null}, {"charges": "-1/-2", "above_valence_band_eV": null, "below_conduction_band_eV": null}, {"charges": "-2/-3", "above_valence_band_eV": null, "below_conduction_band_eV": null}]}, "ground_state": {"method": "r²SCAN", "program": "our DFT code", "energy_above_hull_meV_per_atom": 0, "magnetic_order": "none"}, "notes_on_the_results": {"notes": ["VASP then relaxed the perfect cell and five of the defect's structures in DD-RSH-CAM, on the same lattice. The perfect cell's atoms moved by up to 0.04 Å, which gained 0.31 eV, and the defect's structures were given the same moves beforehand. The valence-band top is the perfect cell's highest level, moved by r²SCAN's step from its k-point to the true top. The gap of 5.13 eV is DD-RSH-CAM's by our DFT code on r²SCAN's structure, plus the 0.40 eV by which relaxing widened it at the cell's k-point. DD-RSH-CAM's share of exact exchange falls from 100% at short range to 22% at long range, which is the inverse of the crystal's electronic permittivity, and is half way between at 0.3 Å. Where a band edge is made of d levels whose shell isn't full, DD-RSH-CAM's gap can be far too wide: by 1 to 3 eV in the monoxides from MnO to NiO (Liu et al., 2020, J. Phys.: Condens. Matter 32, 015502). In our tests it is 0.7 eV too wide in TiO₂, whose shell is empty, and in LiCoO₂, whose cobalt has no moment, it is 6.5 eV where HSE06 gives 4.2.", "With r²SCAN, VASP also ran the states that are stable or nearly so in a larger supercell, of 152 atoms whose images lie 12.9 Å apart, but at a charge of +1, a carrier that was held in the first cell didn't stay localised there. So they all keep the first cell's energies, of which that state's is less sure than usual.", "As the Fermi level rises through the gap, the defect's charge seems to go from +1 to 0, then −1, then −2, then −3. (+1/0) isn't settled, and came out 1.63 eV above the valence-band top and 3.50 eV below the conduction-band bottom. (0/−1) isn't settled, and came out 1.96 eV above the valence-band top and 3.17 eV below the conduction-band bottom. (−1/−2) isn't settled, and came out 2.17 eV above the valence-band top and 2.96 eV below the conduction-band bottom. (−2/−3) isn't settled, and came out 3.18 eV above the valence-band top and 1.96 eV below the conduction-band bottom.", "Counting from the valence-band top, the study from r²SCAN's energies, in HSE06's gap of 3.6 eV, has (+1/0) at 0.66 eV; (0/−1) at 1.09 eV; (−1/−2) at 1.10 eV; (−2/−3) at 3.10 eV. That puts (+1/0) 2.98 eV, (0/−1) 2.55 eV, (−1/−2) 2.54 eV and (−2/−3) 0.54 eV below HSE06's conduction-band bottom.", "At a charge of +1, with two unpaired electrons and 54% of the atoms' spin on one Mn, it has 6 O at 1.83 to 1.97 Å, where Mo had 6 O at 1.91 Å. At a charge of 0, with three unpaired electrons and 61% of the atoms' spin on one Mn, it has 6 O at 1.86 to 2.00 Å, where Mo had 6 O at 1.91 Å. At a charge of −1, with two unpaired electrons and 71% of the atoms' spin on one Mn, it has 6 O at 1.87 to 1.98 Å, where Mo had 6 O at 1.91 Å. At a charge of −2, with three unpaired electrons and 85% of the atoms' spin on one Mn, it has 6 O at 1.98 Å, where Mo had 6 O at 1.91 Å. At a charge of −3, with two unpaired electrons and 69% of the atoms' spin on one Mn, it has 6 O at 1.98 Å, where Mo had 6 O at 1.91 Å.", "The defect's own relaxation in DD-RSH-CAM gained 1.10 eV at +1, 0.81 eV at 0, 0.68 eV at −1, 0.08 eV at −2 and 0.08 eV at −3.", "The following capture's numbers are only for information, and aren't settled, since its level isn't. At a charge of −1 the defect can capture an electron from the conduction-band bottom, which frees 2.96 eV. The atoms then move, by 3.3 amu^½ Å in mass-weighted distance, and give 1.40 eV to phonons, so the emission peaks at 1.56 eV. Of that relaxation, 0.40 eV is the correction for the cell's size, mostly for the ions' polarisation beyond it. The motion and its forces are only those within the cell. By the forces that set off that motion, the phonons' mean energy is 51 meV, and so the Huang–Rhys factor is 28. That makes the band 0.63 eV wide at half its height in the cold, and 0.72 eV at 300 K. The two states' parabolas cross 0.43 eV up, which is the classical barrier to capture without light. Any error in DD-RSH-CAM's gap passes into these energies.", "At a charge of −3 at least one starting structure didn't settle, or rearranged the whole cell, and is left out. Where Mn has a partly filled d or f shell, its levels are less sure, since its starting structures and spins come from semilocal functionals, and a hybrid too can misplace such a shell. At a charge of +1 and −3 the host's own atoms have taken moments in the hybrid, which the runs without spin lack. That can make it far too stable, so these levels and energies can't be trusted.", "In r²SCAN another spin lay about as low at a charge of 0. The hybrid may not have been run with that spin, so such a charge may be more stable than it seems here."]}, "run_times": {"this_property": ["Our DFT code, r²SCAN DFPT permittivity and Born charges with their ground state (19 atoms, 81 k-points, further k-points of its own for the field's response): 16 s on 16 vCPUs (AMD EPYC).", "Our DFT code, RPA@r²SCAN dielectric matrix at one q-point with its ground state (19 atoms, 4 k-points, 1,068 empty bands, 150 eV screening cutoff): 23 s on 16 vCPUs (AMD EPYC).", "Our DFT code, DD-RSH-CAM single point (19 atoms, 54 k-points): 72 s on 16 vCPUs (AMD EPYC).", "Our DFT code, DD-RSH-CAM's screened stand-in single point with band energies (19 atoms, 54 k-points, bands at 5 k-points): 2.8 min on 16 vCPUs (AMD EPYC).", "Our DFT code, r²SCAN single point (19 atoms, 54 k-points): 7 s on 4 vCPUs (Intel Xeon 6975P-C).", "Our DFT code, HSE06 single point with band energies (19 atoms, 54 k-points, bands at 5 k-points): 1.8 min on 16 vCPUs (AMD EPYC).", "Our DFT code, r²SCAN single point with band energies (19 atoms, 100 k-points, bands at 4 k-points): 10 s on 4 vCPUs (Intel Xeon Platinum 8488C).", "Our DFT code, r²SCAN DFPT Γ-point phonons, permittivity and Born charges with their ground state (19 atoms, 81 k-points, further k-points of its own for the field's response): 40 s on 16 vCPUs (AMD EPYC).", "pydefect, finite-size charge corrections, 38 runs: 1 to 4 s each on 4 vCPUs, summing to 96 s.", "Its runs, timed or not, include those on the perfect crystal, and the semilocal search for the defect's structures."]}}